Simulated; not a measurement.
{"material": "amorphous SiO₂/largely crystalline HfO₂ with an oxide layer of 50% Be and 50% Zr", "family": "dipole layers between amorphous silica and largely crystalline hafnia", "design": {"dopant": "Zr", "codopant": "Be", "share": 50}, "added_cations_1e14_per_cm2": {"Be": 3.63, "Zr": 3.63}, "method": "Learned potentials made this structure. NEP89 quenched the two films, and PET-MAD relaxed them, and then, with every mass set to 25 u, melted the middle of the stack at 5000 K, held it at 3200 K for 4.5 ps, cooled it to 1400 K in 9 ps and then to 100 K, and relaxed it. r²SCAN at 500 eV (PAW, Γ point, dipole correction) then relaxed it for up to 12 steps, towards 0.12 eV/Å. Atoms tagged 0 stayed where the potentials put them, and those tagged 2 moved as one body. The undoped stacks' and crystalline oxides' values were calculated beforehand in the DFT code, with the same PAW files. A threshold shift is the vacuum step of a blank, which is the same stack with a layer of HfO₂, less this stack's.", "check_against_measurements": "This method missed its check: for six elements, differences between mean shifts were 0.32 V off, where 0.25 was allowed and predicting no change gives 0.44. That supports a large change's direction, and not its size. The other quantities are unchecked. No measured shift was compared for Be. No measured shift was compared for Zr.", "limits": "There is no silicon channel, gate metal or fixed charge, and the layer was put at the interface by hand. The potentials have no explicit long-range electrostatics. PET-MAD's energies favour large dipoles more than r²SCAN's do, so it probably exaggerates differences between layers. The slab's free faces can set its gap. The melt's height is fixed by an assumed volume for each oxide, which the added thickness mostly repeats.", "note": "This is one small glass. Its step scatters from glass to glass by 0.6 to 1.2 V, depending on the layer, so only the mean of many is a prediction. A state's shares are as the DFT code divides it among the atoms, and another division would give other shares.", "zero_of_the_shifts": "The blank only adds HfO₂ to HfO₂, which should shift nothing, yet its vacuum step lies 0.26 ± 0.05 V from that of the stack with no layer, for an unknown cause. So the zero of these shifts is unsure by about that much, and those from the blank were mostly more negative than the measured ones.", "threshold_shift_of_all_cells_V": {"mean": 0.034, "standard_error": 0.067, "cells": 128, "mean_from_the_stack_with_no_layer": 0.299}, "r2SCAN": {"vacuum_step_hafnia_less_silica_eV": -0.455, "slab_gap_eV": 3.941, "highest_filled_state_shares": {"Si": 0.0, "O": 0.95, "Hf": 0.05, "Zr": 0.0, "Be": 0.0}, "lowest_empty_state_shares": {"Si": 0.03, "O": 0.32, "Hf": 0.01, "Zr": 0.64, "Be": 0.0}, "threshold_shift_V": -0.792, "largest_force_left_eV_per_angstrom": 0.085, "dopants": {"Be": {"effective_coordination_number": 3.22, "oxygen_bond_angstrom": 1.562, "share_of_its_oxygens_on_Si": 0.25, "share_of_its_oxygens_on_Hf": 0.75}, "Zr": {"effective_coordination_number": 5.14, "oxygen_bond_angstrom": 2.075, "share_of_its_oxygens_on_Si": 0.63, "share_of_its_oxygens_on_Hf": 0.37}}, "Si_O_Si_bridges": 39, "oxygens_on_one_Si": 18, "O_O_bonds": 0}, "structure_from_the_learned_potentials": {"cell_angstrom": [10.5, 10.5, 28.0], "elements": "Si O O O O O O Si O Si O O Si O Si Si O O O O O O O Si O Si Si Si O Si O O Si O Si O O O Si Si O O O O O O Si Si O O O O O O Si Si O O O O O Si Si O O O O Si O Si O Si Hf O O Hf O O Hf Hf Hf O O Hf O O Hf O O O O O O Hf Hf O O Hf O O O O O O O O Hf O O Hf O O Hf Hf O O Hf O O O O O O Hf O Hf O O O Hf O O O Hf Hf Hf Hf O O O O O Hf Hf O O Zr O Be O O Be Zr O O Be O Zr Zr O O O Be O", "tags": "11101010101011101001100101010110001111101001011000011100110100110100000121111222111222112121221211121112111222122122121122212111121221212121222211111111111111111111", "positions_angstrom": [[7.621, 4.292, 12.007], [0.948, 9.659, 13.591], [8.026, 3.795, 15.616], [4.388, 4.452, 5.959], [10.034, 0.983, 12.339], [7.135, 4.186, 5.892], [2.186, 1.314, 12.263], [8.097, 5.47, 6.268], [6.552, 5.089, 12.923], [2.338, 1.19, 5.703], [6.365, 1.115, 9.711], [5.652, 2.505, 7.336], [5.726, 7.506, 9.515], [7.221, 6.729, 9.606], [0.483, 1.5, 18.161], [0.326, 8.301, 8.328], [8.451, 9.535, 14.11], [5.387, 7.601, 7.937], [7.51, 8.94, 6.87], [7.084, 10.319, 11.938], [4.214, 2.758, 12.051], [2.685, 3.723, 7.671], [7.8, 0.941, 7.461], [1.1, 4.47, 10.291], [9.202, 10.196, 5.315], [5.954, 10.441, 10.783], [0.176, 9.542, 5.646], [10.467, 4.709, 13.07], [9.549, 5.746, 5.567], [3.476, 1.548, 11.271], [0.278, 7.683, 11.702], [5.148, 8.707, 5.675], [6.307, 1.23, 8.108], [0.181, 9.492, 7.26], [0.946, 0.247, 12.315], [3.697, 5.49, 12.674], [9.521, 8.271, 9.272], [4.802, 6.522, 10.367], [7.319, 5.181, 8.985], [5.132, 10.328, 5.931], [10.377, 5.487, 9.944], [1.743, 5.409, 5.731], [5.978, 4.854, 8.173], [2.522, 5.288, 10.25], [0.517, 6.892, 7.538], [3.221, 1.778, 9.641], [3.462, 6.186, 11.243], [0.481, 6.482, 5.964], [0.49, 7.967, 5.178], [2.345, 2.781, 5.246], [3.814, 0.568, 5.386], [5.923, 8.969, 10.106], [1.631, 8.212, 9.283], [7.771, 2.794, 12.498], [2.765, 4.144, 6.101], [6.256, 7.944, 6.606], [7.504, 4.338, 10.346], [8.279, 7.872, 12.34], [8.501, 5.274, 7.843], [4.474, 0.262, 11.331], [6.557, 0.323, 5.268], [7.849, 10.387, 6.199], [7.349, 9.092, 12.98], [1.298, 9.926, 10.984], [1.267, 0.123, 5.074], [1.088, 3.089, 9.389], [5.297, 0.058, 7.557], [2.272, 2.344, 8.417], [1.971, 1.234, 7.287], [5.749, 4.013, 6.782], [7.004, 6.656, 5.988], [1.548, 8.348, 10.893], [10.005, 2.185, 22.491], [2.35, 0.722, 15.342], [7.311, 4.116, 19.28], [0.865, 5.834, 18.735], [10.196, 0.077, 17.682], [3.607, 3.934, 22.918], [2.165, 7.432, 21.396], [4.756, 5.682, 22.484], [3.153, 3.802, 17.586], [2.312, 8.931, 17.289], [4.51, 5.259, 17.196], [10.004, 5.684, 22.499], [6.005, 5.683, 20.899], [6.047, 0.432, 22.865], [8.801, 10.276, 16.065], [1.943, 4.147, 19.178], [8.856, 7.435, 22.926], [4.449, 8.983, 15.837], [8.859, 0.441, 22.926], [1.593, 0.611, 19.086], [8.857, 3.933, 22.921], [4.754, 9.179, 22.489], [0.922, 9.105, 18.76], [0.755, 9.177, 20.914], [7.102, 0.418, 19.295], [8.414, 3.742, 17.649], [8.336, 6.719, 15.074], [0.798, 3.936, 22.864], [7.316, 7.314, 19.214], [4.004, 1.936, 17.344], [9.682, 5.353, 17.68], [3.283, 9.181, 21.102], [7.539, 8.985, 17.131], [10.26, 0.86, 15.153], [3.725, 7.106, 16.825], [8.534, 2.185, 21.102], [0.799, 0.434, 22.864], [7.42, 7.434, 21.392], [7.653, 1.258, 15.211], [3.607, 7.432, 22.916], [10.006, 9.183, 22.501], [5.832, 5.544, 18.777], [8.534, 9.186, 21.115], [3.279, 5.682, 21.1], [9.033, 1.922, 13.769], [0.762, 2.183, 20.908], [1.4, 2.375, 17.108], [4.76, 10.385, 18.449], [0.753, 5.687, 20.912], [3.286, 2.181, 21.107], [6.048, 3.939, 22.864], [5.577, 1.878, 18.77], [3.608, 0.43, 22.92], [6.304, 9.105, 18.801], [2.093, 5.855, 17.132], [5.655, 3.51, 14.927], [1.991, 7.436, 19.341], [7.422, 0.435, 21.398], [10.068, 7.686, 18.511], [8.532, 5.685, 21.111], [6.047, 7.429, 22.86], [8.613, 7.159, 17.181], [7.418, 3.935, 21.392], [3.527, 10.437, 16.811], [4.754, 2.182, 22.497], [6.766, 2.426, 17.309], [6.008, 2.189, 20.914], [7.115, 5.68, 17.157], [0.798, 7.434, 22.874], [6.008, 9.178, 20.907], [2.169, 3.932, 21.391], [2.171, 0.431, 21.393], [10.216, 3.466, 14.035], [2.824, 3.453, 15.233], [9.222, 6.933, 10.672], [4.686, 3.74, 19.053], [2.016, 2.216, 15.683], [9.935, 8.472, 15.899], [4.886, 7.5, 18.374], [5.212, 8.155, 14.751], [9.87, 7.82, 13.969], [0.344, 6.07, 13.855], [9.042, 5.148, 12.264], [1.046, 0.096, 14.83], [9.736, 2.489, 18.425], [6.774, 5.374, 14.991], [4.104, 3.832, 13.7], [5.067, 6.667, 15.223], [2.855, 7.679, 11.529], [5.982, 8.603, 13.581], [6.851, 2.604, 15.698], [0.952, 4.168, 11.9]]}, "structure_after_r2SCAN": {"cell_angstrom": [10.5, 10.5, 28.0], "elements": "Si O O O O O O Si O Si O O Si O Si Si O O O O O O O Si O Si Si Si O Si O O Si O Si O O O Si Si O O O O O O Si Si O O O O O O Si Si O O O O O Si Si O O O O Si O Si O Si Hf O O Hf O O Hf Hf Hf O O Hf O O Hf O O O O O O Hf Hf O O Hf O O O O O O O O Hf O O Hf O O Hf Hf O O Hf O O O O O O Hf O Hf O O O Hf O O O Hf Hf Hf Hf O O O O O Hf Hf O O Zr O Be O O Be Zr O O Be O Zr Zr O O O Be O", "tags": "11101010101011101001100101010110001111101001011000011100110100110100000121111222111222112121221211121112111222122122121122212111121221212121222211111111111111111111", "positions_angstrom": [[7.722, 4.349, 11.958], [1.019, 9.733, 13.474], [8.126, 3.882, 15.376], [4.388, 4.452, 5.959], [10.125, 1.1, 12.239], [7.135, 4.186, 5.892], [2.27, 1.376, 12.177], [8.097, 5.47, 6.268], [6.639, 5.199, 12.785], [2.338, 1.19, 5.703], [6.374, 1.176, 9.7], [5.652, 2.505, 7.336], [5.774, 7.552, 9.501], [7.253, 6.765, 9.558], [0.581, 1.602, 17.98], [0.326, 8.301, 8.328], [8.529, 9.601, 14.008], [5.387, 7.601, 7.937], [7.51, 8.94, 6.87], [7.207, 10.397, 11.842], [4.317, 2.82, 11.906], [2.685, 3.723, 7.671], [7.8, 0.941, 7.461], [1.174, 4.51, 10.259], [9.202, 10.196, 5.315], [6.013, 10.482, 10.76], [0.176, 9.542, 5.646], [10.599, 4.777, 13.052], [9.549, 5.746, 5.567], [3.564, 1.581, 11.201], [0.342, 7.714, 11.63], [5.148, 8.707, 5.675], [6.307, 1.23, 8.108], [0.181, 9.492, 7.26], [1.016, 0.33, 12.212], [3.741, 5.568, 12.602], [9.528, 8.282, 9.266], [4.866, 6.559, 10.347], [7.322, 5.21, 8.966], [5.132, 10.328, 5.931], [10.436, 5.491, 9.894], [1.743, 5.409, 5.731], [5.978, 4.854, 8.173], [2.58, 5.353, 10.168], [0.517, 6.892, 7.538], [3.28, 1.768, 9.578], [3.503, 6.254, 11.175], [0.481, 6.482, 5.964], [0.49, 7.967, 5.178], [2.345, 2.781, 5.246], [3.814, 0.568, 5.386], [5.983, 9.02, 10.063], [1.663, 8.241, 9.228], [7.849, 2.852, 12.432], [2.765, 4.144, 6.101], [6.256, 7.944, 6.606], [7.612, 4.393, 10.309], [8.359, 7.922, 12.252], [8.501, 5.274, 7.843], [4.539, 0.282, 11.327], [6.557, 0.323, 5.268], [7.849, 10.387, 6.199], [7.45, 9.156, 12.872], [1.34, 9.986, 10.889], [1.267, 0.123, 5.074], [1.134, 3.091, 9.415], [5.297, 0.058, 7.557], [2.272, 2.344, 8.417], [1.971, 1.234, 7.287], [5.749, 4.013, 6.782], [7.004, 6.656, 5.988], [1.595, 8.407, 10.834], [10.128, 2.297, 22.247], [2.426, 0.833, 15.15], [7.421, 4.224, 19.05], [0.972, 5.944, 18.499], [10.261, 0.184, 17.545], [3.731, 4.046, 22.674], [2.288, 7.544, 21.152], [4.879, 5.794, 22.24], [3.256, 3.9, 17.356], [2.402, 9.039, 17.053], [4.577, 5.384, 16.993], [10.127, 5.796, 22.256], [6.128, 5.795, 20.655], [6.17, 0.544, 22.622], [8.858, 10.371, 15.947], [2.053, 4.264, 18.94], [8.979, 7.547, 22.683], [4.559, 9.118, 15.644], [8.982, 0.553, 22.682], [1.732, 0.706, 18.849], [8.98, 4.045, 22.678], [4.877, 9.292, 22.246], [1.025, 9.199, 18.543], [0.878, 9.289, 20.671], [7.208, 0.522, 19.04], [8.518, 3.853, 17.424], [8.413, 6.816, 14.925], [0.922, 4.048, 22.62], [7.438, 7.424, 18.966], [4.128, 2.049, 17.105], [9.774, 5.463, 17.463], [3.406, 9.293, 20.858], [7.588, 9.071, 16.913], [10.341, 0.923, 15.031], [3.792, 7.234, 16.637], [8.658, 2.297, 20.858], [0.922, 0.546, 22.62], [7.544, 7.546, 21.149], [7.725, 1.338, 15.06], [3.73, 7.544, 22.673], [10.129, 9.296, 22.258], [5.907, 5.634, 18.563], [8.657, 9.298, 20.871], [3.402, 5.795, 20.857], [9.15, 2.029, 13.697], [0.885, 2.295, 20.665], [1.492, 2.467, 16.92], [4.843, 10.5, 18.246], [0.876, 5.799, 20.669], [3.409, 2.293, 20.864], [6.171, 4.051, 22.621], [5.682, 1.984, 18.547], [3.731, 0.542, 22.677], [6.371, 9.213, 18.577], [2.162, 5.979, 16.885], [5.731, 3.612, 14.779], [2.12, 7.54, 19.09], [7.545, 0.547, 21.154], [10.166, 7.782, 18.347], [8.656, 5.797, 20.868], [6.17, 7.541, 22.616], [8.688, 7.257, 17.062], [7.542, 4.048, 21.149], [3.614, 10.557, 16.606], [4.877, 2.294, 22.253], [6.868, 2.552, 17.099], [6.131, 2.301, 20.67], [7.199, 5.752, 16.96], [0.921, 7.547, 22.63], [6.131, 9.29, 20.664], [2.293, 4.044, 21.148], [2.294, 0.543, 21.15], [10.4, 3.516, 14.004], [2.889, 3.543, 15.058], [9.268, 6.916, 10.642], [4.788, 3.842, 18.829], [2.063, 2.313, 15.488], [10.028, 8.575, 15.788], [4.985, 7.601, 18.175], [5.284, 8.26, 14.575], [9.949, 7.885, 13.893], [0.461, 6.149, 13.811], [9.156, 5.176, 12.246], [1.126, 0.16, 14.712], [9.834, 2.607, 18.204], [6.834, 5.495, 14.849], [4.176, 3.893, 13.56], [5.145, 6.786, 15.045], [2.916, 7.755, 11.456], [6.051, 8.67, 13.389], [6.944, 2.718, 15.502], [1.08, 4.248, 11.873]]}, "run_times": ["melt and quench of 2 cells with the learned potential PET-MAD, 64 runs (164 atoms): 2,131 to 5,766 s each on 4 vCPUs (AMD EPYC, Intel Xeon).", "r²SCAN relaxation, 128 runs (164 atoms): 101 to 643 s each on 16 vCPUs (AMD EPYC, Intel Xeon).", "HSE06 single point, 4 runs (164 atoms): 531 to 794 s each on 16 vCPUs (AMD EPYC, Intel Xeon)."]}